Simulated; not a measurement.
{"material": "amorphous SiO₂/largely crystalline HfO₂ with an oxide layer of Ac, at 3.6×10¹⁴ cations/cm²", "family": "thinner and thicker dipole layers between amorphous silica and largely crystalline hafnia", "design": {"dopant": "Ac", "codopant": null, "share": 50, "cations": 4}, "added_cations_1e14_per_cm2": {"Ac": 3.63}, "method": "Learned potentials made this structure. NEP89 quenched the two films, and PET-MAD relaxed them, and then, with every mass set to 25 u, melted the middle of the stack at 5000 K, held it at 3200 K for 4.5 ps, cooled it to 1400 K in 9 ps and then to 100 K, and relaxed it. r²SCAN at 500 eV (PAW, Γ point, dipole correction) then relaxed it for up to 12 steps, towards 0.12 eV/Å. Atoms tagged 0 stayed where the potentials put them, and those tagged 2 moved as one body. The undoped stacks' and crystalline oxides' values were calculated beforehand in the DFT code, with the same PAW files. A threshold shift is the vacuum step of a blank, which is the same stack with a layer of HfO₂, less this stack's. The blank's layer has as many cations as this one. What HSE06 adds to the blank is taken from a blank with eight. No cell was tested for whether bonds still join the silica to the hafnia.", "check_against_measurements": "At this dose the method failed its check. With La, Al and Y, mean shifts from the blank were 0.165 V off, where predicting no shift gives 0.166, though the three came out in the measured order. From the stack with no layer, which wasn't the check's zero, they were 0.05 V off. The measured values were interpolated or scaled from other doses, and the other elements and quantities are unchecked at this one. No measured shift was compared for Ac.", "limits": "There is no silicon channel, gate metal or fixed charge, and the layer was put at the interface by hand. The potentials have no explicit long-range electrostatics. PET-MAD's energies favour large dipoles more than r²SCAN's do, so it probably exaggerates differences between layers. The slab's free faces can set its gap. The melt's height is fixed by an assumed volume for each oxide, which the added thickness mostly repeats.", "note": "This is one small glass. Its step scatters from glass to glass by 0.6 to 1.2 V, depending on the layer, so only the mean of many is a prediction. A state's shares are as the DFT code divides it among the atoms, and another division would give other shares.", "zero_of_the_shifts": "The blank only adds HfO₂ to HfO₂, which should shift nothing, yet its vacuum step lies 0.21 ± 0.05 V from that of the stack with no layer, for an unknown cause. So the zero of these shifts is unsure by about that much, and those from the blank were mostly more negative than the measured ones.", "threshold_shift_of_all_cells_V": {"mean": -0.321, "standard_error": 0.074, "cells": 128, "mean_from_the_stack_with_no_layer": -0.108}, "r2SCAN": {"vacuum_step_hafnia_less_silica_eV": -2.16, "slab_gap_eV": 3.854, "highest_filled_state_shares": {"O": 0.94, "Si": 0.04, "Hf": 0.0, "Ac": 0.03}, "lowest_empty_state_shares": {"O": 0.4, "Si": 0.0, "Hf": 0.6, "Ac": 0.0}, "threshold_shift_V": 0.769, "largest_force_left_eV_per_angstrom": 1.434, "dopants": {"Ac": {"effective_coordination_number": 5.69, "oxygen_bond_angstrom": 2.508, "share_of_its_oxygens_on_Si": 0.61, "share_of_its_oxygens_on_Hf": 0.44}}, "Si_O_Si_bridges": 43, "oxygens_on_one_Si": 10, "O_O_bonds": 0}, "structure_from_the_learned_potentials": {"cell_angstrom": [10.5, 10.5, 29.0], "elements": "O O O O O O O O O O Si O O Si O Si O Si Si Si O O Si O Si Si O O O O O O O O O Si Si Si Si O O O O Si Si Si Si O O O O O O Si O Si Si Si O Si Si O O O Si O O O O O O O O O Hf O O Hf O O O O Hf Hf O Hf Hf O O O O O O O Hf Hf Hf O O O Hf O O O O Hf O O O O O Hf Hf O O O O Hf O O O Hf Hf O O Hf Hf O O O Hf O Hf O O Hf Hf O Hf O Hf O O O O Ac Ac Ac O Ac O O O O", "tags": "1111110101100110011011001100011111101000000011001010110101000101010000002122121222221111211211111221122111122212122222112121221122222111112122111111111111", "positions_angstrom": [[0.275, 4.587, 13.76], [2.645, 6.485, 12.918], [9.65, 10.251, 11.297], [1.412, 0.494, 10.237], [9.921, 4.58, 11.241], [9.094, 2.769, 13.228], [4.453, 9.65, 7.114], [9.782, 8.094, 13.467], [8.537, 1.467, 6.665], [8.725, 6.872, 11.228], [4.025, 5.837, 12.54], [7.376, 3.233, 5.352], [0.946, 4.693, 7.354], [3.766, 2.634, 12.657], [6.047, 0.053, 10.912], [6.876, 3.673, 9.276], [5.668, 2.308, 6.877], [6.101, 9.247, 11.848], [1.679, 2.046, 10.602], [7.638, 4.477, 6.393], [7.501, 4.724, 10.317], [6.954, 2.131, 9.765], [7.037, 1.801, 6.137], [3.736, 7.984, 9.173], [2.569, 1.023, 14.91], [10.424, 10.31, 9.919], [4.227, 7.091, 6.766], [0.634, 2.072, 6.946], [2.06, 8.692, 7.247], [7.538, 8.849, 12.514], [4.047, 4.219, 12.905], [4.32, 5.926, 10.939], [7.781, 6.39, 13.681], [0.736, 2.509, 11.848], [6.377, 4.507, 15.006], [10.15, 5.696, 7.378], [6.433, 6.086, 14.565], [1.544, 3.213, 7.683], [5.978, 0.838, 9.524], [6.539, 0.26, 5.76], [0.088, 8.867, 9.08], [5.784, 6.479, 8.743], [7.687, 3.846, 7.891], [4.573, 2.698, 8.003], [5.439, 0.506, 13.979], [4.857, 7.076, 9.936], [0.469, 8.68, 7.498], [9.09, 5.178, 6.252], [5.695, 8.003, 10.942], [5.279, 3.87, 8.918], [5.169, 9.644, 13.097], [10.352, 9.984, 6.722], [3.178, 2.273, 11.217], [8.496, 7.526, 12.699], [9.738, 0.863, 8.852], [10.273, 3.65, 12.522], [5.798, 6.813, 7.135], [8.937, 5.508, 10.376], [4.536, 1.378, 8.959], [9.944, 0.983, 7.252], [3.575, 8.362, 7.584], [5.176, 6.406, 13.578], [6.461, 5.6, 6.306], [2.73, 2.348, 13.904], [6.073, 9.755, 6.977], [5.109, 1.834, 13.024], [9.519, 5.755, 8.871], [6.605, 8.215, 6.825], [3.15, 3.108, 7.342], [6.627, 10.364, 8.393], [1.504, 2.949, 9.271], [10.481, 7.232, 6.98], [4.656, 1.355, 21.83], [1.126, 0.17, 18.049], [1.154, 8.076, 23.22], [1.151, 9.33, 21.637], [8.069, 10.481, 17.96], [6.402, 5.491, 22.12], [1.184, 5.029, 18.04], [1.156, 6.604, 21.832], [6.402, 4.116, 23.59], [8.15, 9.332, 21.637], [9.903, 5.493, 22.12], [4.655, 2.824, 23.222], [6.458, 6.842, 16.01], [1.151, 3.876, 19.627], [9.743, 1.186, 17.891], [9.891, 5.175, 19.959], [8.153, 6.607, 21.83], [4.693, 5.076, 17.9], [2.782, 2.676, 19.4], [1.156, 4.078, 21.64], [6.618, 7.981, 19.263], [6.397, 10.473, 20.003], [2.865, 6.468, 18.137], [1.107, 9.128, 19.424], [3.053, 1.111, 18.163], [2.905, 1.676, 23.647], [2.903, 4.117, 23.598], [8.108, 5.418, 18.045], [8.093, 3.943, 19.47], [9.899, 1.678, 23.647], [2.905, 6.928, 23.648], [6.344, 5.203, 19.899], [7.917, 2.593, 17.859], [6.238, 6.457, 17.97], [1.196, 7.666, 17.804], [6.403, 9.368, 23.595], [8.154, 1.36, 21.821], [4.654, 6.606, 21.828], [10.074, 2.715, 19.187], [9.901, 0.242, 22.121], [4.671, 3.837, 19.521], [6.402, 6.925, 23.647], [9.903, 6.928, 23.646], [4.659, 9.331, 21.635], [4.65, 4.079, 21.639], [2.903, 0.242, 22.12], [2.923, 10.444, 19.929], [6.383, 2.673, 19.853], [1.152, 1.354, 21.837], [4.6, 9.011, 19.497], [4.655, 8.076, 23.22], [9.891, 10.445, 19.98], [2.904, 9.369, 23.589], [8.153, 2.826, 23.216], [6.391, 1.273, 18.395], [4.778, 2.464, 17.841], [8.153, 4.084, 21.634], [6.408, 1.675, 23.644], [8.152, 8.076, 23.221], [9.902, 4.119, 23.591], [6.406, 0.239, 22.119], [2.972, 5.203, 19.934], [4.138, 0.477, 15.011], [10.086, 6.303, 18.058], [8.176, 9.248, 19.587], [9.869, 5.986, 16.149], [1.153, 2.827, 23.224], [4.72, 10.436, 18.044], [2.904, 5.489, 22.124], [9.898, 9.369, 23.592], [9.686, 7.982, 19.219], [2.808, 7.971, 19.706], [2.85, 5.925, 16.148], [4.028, 3.964, 15.7], [1.063, 6.789, 14.559], [9.44, 0.28, 13.561], [9.816, 1.753, 16.07], [8.798, 3.844, 15.416], [2.484, 1.839, 16.358], [4.535, 7.632, 17.967], [6.929, 0.636, 14.529], [1.371, 0.083, 14.49]]}, "structure_after_r2SCAN": {"cell_angstrom": [10.5, 10.5, 29.0], "elements": "O O O O O O O O O O Si O O Si O Si O Si Si Si O O Si O Si Si O O O O O O O O O Si Si Si Si O O O O Si Si Si Si O O O O O O Si O Si Si Si O Si Si O O O Si O O O O O O O O O Hf O O Hf O O O O Hf Hf O Hf Hf O O O O O O O Hf Hf Hf O O O Hf O O O O Hf O O O O O Hf Hf O O O O Hf O O O Hf Hf O O Hf Hf O O O Hf O Hf O O Hf Hf O Hf O Hf O O O O Ac Ac Ac O Ac O O O O", "tags": "1111110101100110011011001100011111101000000011001010110101000101010000002122121222221111211211111221122111122212122222112121221122222111112122111111111111", "positions_angstrom": [[0.211, 4.419, 13.699], [2.453, 6.246, 12.69], [9.563, 10.176, 11.199], [1.395, 0.423, 10.176], [9.967, 4.619, 11.176], [8.907, 2.748, 12.924], [4.453, 9.65, 7.114], [9.617, 8.102, 13.402], [8.537, 1.467, 6.665], [8.671, 6.909, 11.132], [3.882, 5.683, 12.406], [7.376, 3.233, 5.352], [0.946, 4.693, 7.354], [3.693, 2.458, 12.596], [5.955, 0.101, 10.96], [6.876, 3.673, 9.276], [5.668, 2.308, 6.877], [5.98, 9.277, 11.876], [1.682, 1.964, 10.541], [7.638, 4.477, 6.393], [7.501, 4.705, 10.328], [6.961, 2.123, 9.763], [7.037, 1.801, 6.137], [3.736, 7.984, 9.173], [2.07, 0.987, 14.721], [10.404, 10.285, 9.881], [4.227, 7.091, 6.766], [0.634, 2.072, 6.946], [2.06, 8.692, 7.247], [7.436, 8.871, 12.469], [3.983, 4.044, 12.691], [4.325, 5.884, 10.862], [7.583, 6.354, 13.461], [0.709, 2.451, 11.741], [6.262, 4.457, 14.856], [10.15, 5.696, 7.378], [6.282, 6.022, 14.392], [1.544, 3.213, 7.683], [5.978, 0.838, 9.524], [6.539, 0.26, 5.76], [0.088, 8.867, 9.08], [5.784, 6.479, 8.743], [7.687, 3.846, 7.891], [4.573, 2.698, 8.003], [5.01, 0.354, 14.329], [4.838, 7.072, 9.93], [0.469, 8.68, 7.498], [9.09, 5.178, 6.252], [5.592, 8.021, 10.978], [5.279, 3.87, 8.918], [5.185, 9.631, 13.252], [10.352, 9.984, 6.722], [3.211, 1.988, 11.16], [8.37, 7.514, 12.606], [9.738, 0.863, 8.852], [10.218, 3.581, 12.399], [5.798, 6.813, 7.135], [8.923, 5.514, 10.354], [4.536, 1.378, 8.959], [9.944, 0.983, 7.252], [3.575, 8.362, 7.584], [4.949, 6.29, 13.5], [6.461, 5.6, 6.306], [2.491, 2.227, 13.697], [6.073, 9.755, 6.977], [4.949, 1.737, 13.399], [9.519, 5.755, 8.871], [6.605, 8.215, 6.825], [3.15, 3.108, 7.342], [6.627, 10.364, 8.393], [1.504, 2.949, 9.271], [10.481, 7.232, 6.98], [4.426, 1.094, 21.414], [0.915, -0.079, 17.617], [0.924, 7.815, 22.804], [0.921, 9.069, 21.221], [7.9, 10.205, 17.472], [6.173, 5.23, 21.704], [0.956, 4.825, 17.64], [0.926, 6.343, 21.416], [6.172, 3.856, 23.174], [7.92, 9.071, 21.221], [9.674, 5.232, 21.704], [4.426, 2.563, 22.806], [6.328, 6.851, 15.785], [0.941, 3.65, 19.204], [9.54, 0.949, 17.44], [9.678, 4.94, 19.583], [7.923, 6.346, 21.414], [4.498, 4.846, 17.585], [2.564, 2.434, 19.009], [0.927, 3.818, 21.224], [6.44, 7.726, 18.945], [6.173, 10.248, 19.52], [2.651, 6.269, 17.839], [0.887, 8.918, 19.016], [2.825, 0.878, 17.75], [2.676, 1.416, 23.232], [2.673, 3.857, 23.182], [7.903, 5.123, 17.657], [7.872, 3.63, 19.042], [9.669, 1.417, 23.231], [2.676, 6.667, 23.232], [6.143, 4.941, 19.538], [7.734, 2.345, 17.394], [6.056, 6.22, 17.693], [0.989, 7.463, 17.469], [6.173, 9.107, 23.179], [7.924, 1.099, 21.406], [4.424, 6.346, 21.412], [9.86, 2.504, 18.74], [9.671, -0.019, 21.705], [4.469, 3.523, 19.118], [6.172, 6.665, 23.231], [9.674, 6.667, 23.23], [4.43, 9.07, 21.219], [4.421, 3.818, 21.223], [2.673, -0.019, 21.704], [2.698, 10.25, 19.527], [6.16, 2.411, 19.287], [0.923, 1.094, 21.421], [4.416, 8.813, 19.097], [4.425, 7.815, 22.804], [9.659, 10.256, 19.577], [2.674, 9.108, 23.173], [7.924, 2.565, 22.8], [6.164, 0.983, 17.633], [4.479, 2.223, 17.386], [7.924, 3.823, 21.218], [6.178, 1.414, 23.229], [7.923, 7.816, 22.805], [9.672, 3.859, 23.175], [6.176, -0.022, 21.703], [2.719, 4.964, 19.563], [3.483, 0.134, 14.986], [9.861, 6.127, 17.74], [7.939, 9.073, 19.152], [9.612, 5.99, 15.843], [0.924, 2.567, 22.808], [4.452, 10.162, 17.61], [2.675, 5.229, 21.709], [9.669, 9.108, 23.176], [9.464, 7.789, 18.878], [2.596, 7.782, 19.359], [2.701, 5.844, 15.874], [3.821, 3.883, 15.341], [0.938, 6.778, 14.381], [9.327, 0.252, 13.409], [9.506, 1.452, 15.605], [8.682, 3.791, 15.177], [1.998, 1.846, 16.118], [4.351, 7.377, 17.674], [6.105, 0.602, 15.528], [0.996, 0.005, 14.177]]}, "run_times": ["melt and quench of 2 cells with the learned potential PET-MAD, 64 runs (154 atoms): 1,925 to 4,629 s each on 4 vCPUs (AMD EPYC, Intel Xeon).", "r²SCAN relaxation, 128 runs (154 atoms): 229 to 1,231 s each on 16 vCPUs (AMD EPYC, Intel Xeon).", "HSE06 single point, 4 runs (154 atoms): 626 to 1,275 s each on 16 vCPUs (AMD EPYC)."]}